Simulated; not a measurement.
{"series": "Cu through sheets with one chalcogen vacancy in the upper face", "what_changes": "the sheet", "about": "These values are gathered from the members' own records, and the series may have further members that aren't given here. A pair of members is compared in the methods that have both. The methods disagree on it if two put it in opposite orders, each by more than any stated margin, and it's otherwise too close to tell if one is within that margin. Signs are counted likewise. A percentage is null where the mean size is within the margin. Agreement between methods doesn't show that they're right.", "quantities": [{"quantity": "the barrier for one neutral atom to pass through, from where it lands on the upper face (0 where it falls into the opening; a low one can hide a deep trap, as it leaves out the energy to get away), in eV", "methods_and_checks": ["Plane-wave PAW DFT in our DFT code, on a neutral, free-standing sheet. r²SCAN+rVV10 (in TaS₂ and NbS₂, rev-vdW-DF2) relaxed the minima and paths, which the learned potential PET-MAD-S 1.6 proposed, and the other functionals are single points at its structures. The barriers are unchecked, as we found no measured one for a metal's passage through a known opening. Against related measurements, mostly on supported sheets or bulk crystals, r²SCAN+rVV10 missed two of our marks. Taking a top under the free atom's energy plus 0.3 eV as passable, it gave 4 of 5 reported outcomes (3 of them inferred with DFT's help), but not the only one that was blocked, Au at bilayer silica. For K on graphene it gave a binding 46% (0.46 eV) stronger, and a height just over 7% lower, than those on graphite, against marks of 25% and 7%. It met our marks on 6 bond lengths in graphene's holes (1.2% off on average; 4 are EXAFS fits of N-doped carbon powders) and on adatoms' sites and magnetism (5 of 6 right, but not Co's site). The search can miss a lower path or minimum. A second one, with other random starts and twice the effort, moved 5 of 58 random cases' barriers by over 0.1 eV: one down by 0.4 eV (53%), and four up by 8 to 14%. Another learned potential led DFT to a barrier over 0.1 eV lower in 2 of 27 (by 4 to 5%), and to such a deeper minimum in 1 of 28 (by 7% of its binding). Cells about twice as large moved 10 barriers by 0.05 eV on average (1.5% of their mean, but 45% of the smallest), and their binding energies by up to 7%, though the cases that depend most on the k-mesh weren't among them. In 4 cases VASP, on the same structures, differed by up to 0.02 eV in the barrier (at most 8%) and up to 0.13 eV in the binding energy (29% of that one)."], "members": [{"member": "monolayer 1H-MoSe₂", "r²SCAN+rVV10": 3.36, "HSE06+rVV10": 3.5, "rev-vdW-DF2": 3.48, "RPBE": 3.67}, {"member": "monolayer 1H-MoS₂", "r²SCAN+rVV10": 4.88, "HSE06+rVV10": 5.11, "rev-vdW-DF2": 4.99, "RPBE": 5.24}, {"member": "monolayer 1H-MoTe₂", "note": "The highest hop stays outside the sheet, on one face, so the crossing itself is easier than the barrier.", "r²SCAN+rVV10": 2.11, "HSE06+rVV10": 1.87, "rev-vdW-DF2": 2.15, "RPBE": 1.97}, {"member": "monolayer 1H-NbS₂", "RPBE": 2.18}, {"member": "monolayer 1H-TaS₂", "rev-vdW-DF2": 2.75, "r²SCAN+rVV10": 2.61, "RPBE": 2.77}, {"member": "monolayer 1H-WSe₂", "note": "The path crosses the sheet about 3.6 Å from the defect's middle, and so beside the opening.", "r²SCAN+rVV10": 3.59, "HSE06+rVV10": 3.99, "rev-vdW-DF2": 3.64, "RPBE": 3.85}, {"member": "monolayer 1H-WS₂", "r²SCAN+rVV10": 5.57, "HSE06+rVV10": 5.76, "rev-vdW-DF2": 5.62, "RPBE": 5.84}, {"member": "monolayer 1T-HfSe₂", "r²SCAN+rVV10": 0.99, "HSE06+rVV10": 1.16, "rev-vdW-DF2": 1.04, "RPBE": 1.26}, {"member": "monolayer 1T-HfS₂", "r²SCAN+rVV10": 1.53, "HSE06+rVV10": 1.78, "rev-vdW-DF2": 1.6, "RPBE": 1.88}, {"member": "monolayer 1T-PtSe₂", "note": "The highest hop stays outside the sheet, on one face, so the crossing itself is easier than the barrier.", "r²SCAN+rVV10": 1.71, "HSE06+rVV10": 1.61, "rev-vdW-DF2": 1.49, "RPBE": 1.31}, {"member": "monolayer 1T-SnS₂", "r²SCAN+rVV10": 1.18, "HSE06+rVV10": 1.1, "rev-vdW-DF2": 1.29, "RPBE": 1.41}, {"member": "monolayer 1T-TiS₂", "note": "In r²SCAN+rVV10 the cell's moment is 3 μB at the upper landing and 1 at the top, so the barrier assumes that the spin changes freely on the way.", "r²SCAN+rVV10": 1.05, "HSE06+rVV10": 1.05, "rev-vdW-DF2": 0.78, "RPBE": 0.97}, {"member": "monolayer 1T-ZrS₂", "r²SCAN+rVV10": 1.37, "HSE06+rVV10": 1.5, "rev-vdW-DF2": 1.34, "RPBE": 1.55}, {"member": "monolayer GaS", "note": "A trap lies on the path, out of which the atom has to climb about 1.8 eV in r²SCAN+rVV10, more than the barrier from above. On the way from below the atom meets a trap, out of which it has to climb about 0.8 eV in r²SCAN+rVV10, more than the barrier from that side. In r²SCAN+rVV10 the opening holds the atom 2.0 eV more tightly than the perfect sheet does, so getting away costs more than passing.", "r²SCAN+rVV10": 1.54, "HSE06+rVV10": 1.5, "rev-vdW-DF2": 1.46, "RPBE": 1.48}, {"member": "monolayer GaSe", "note": "A trap lies on the path, out of which the atom has to climb about 1.6 eV in r²SCAN+rVV10, more than the barrier from above. On the way from below the atom meets a trap, out of which it has to climb about 1.4 eV in r²SCAN+rVV10, more than the barrier from that side. In r²SCAN+rVV10 the opening holds the atom 2.3 eV more tightly than the perfect sheet does, so getting away costs more than passing.", "r²SCAN+rVV10": 1.34, "HSE06+rVV10": 1.19, "rev-vdW-DF2": 1.14, "RPBE": 1.1}, {"member": "monolayer InSe", "note": "A trap lies on the path, out of which the atom has to climb about 1.1 eV in r²SCAN+rVV10, more than the barrier from above. On the way from below the atom meets a trap, out of which it has to climb about 0.7 eV in r²SCAN+rVV10, more than the barrier from that side. In r²SCAN+rVV10 the opening holds the atom 1.5 eV more tightly than the perfect sheet does, so getting away costs more than passing.", "r²SCAN+rVV10": 0.78, "HSE06+rVV10": 0.7, "rev-vdW-DF2": 0.64, "RPBE": 0.73}]}, {"quantity": "the atom's binding energy in the deepest minimum that was found at the opening with the sheet's atoms in their places, from the free atom (positive where it binds), in eV", "methods_and_checks": ["Plane-wave PAW DFT in our DFT code, on a neutral, free-standing sheet. r²SCAN+rVV10 (in TaS₂ and NbS₂, rev-vdW-DF2) relaxed the minima and paths, which the learned potential PET-MAD-S 1.6 proposed, and the other functionals are single points at its structures. The barriers are unchecked, as we found no measured one for a metal's passage through a known opening. Against related measurements, mostly on supported sheets or bulk crystals, r²SCAN+rVV10 missed two of our marks. Taking a top under the free atom's energy plus 0.3 eV as passable, it gave 4 of 5 reported outcomes (3 of them inferred with DFT's help), but not the only one that was blocked, Au at bilayer silica. For K on graphene it gave a binding 46% (0.46 eV) stronger, and a height just over 7% lower, than those on graphite, against marks of 25% and 7%. It met our marks on 6 bond lengths in graphene's holes (1.2% off on average; 4 are EXAFS fits of N-doped carbon powders) and on adatoms' sites and magnetism (5 of 6 right, but not Co's site). The search can miss a lower path or minimum. A second one, with other random starts and twice the effort, moved 5 of 58 random cases' barriers by over 0.1 eV: one down by 0.4 eV (53%), and four up by 8 to 14%. Another learned potential led DFT to a barrier over 0.1 eV lower in 2 of 27 (by 4 to 5%), and to such a deeper minimum in 1 of 28 (by 7% of its binding). Cells about twice as large moved 10 barriers by 0.05 eV on average (1.5% of their mean, but 45% of the smallest), and their binding energies by up to 7%, though the cases that depend most on the k-mesh weren't among them. In 4 cases VASP, on the same structures, differed by up to 0.02 eV in the barrier (at most 8%) and up to 0.13 eV in the binding energy (29% of that one)."], "members": [{"member": "monolayer 1H-MoSe₂", "r²SCAN+rVV10": 3.43, "HSE06+rVV10": 3.22, "rev-vdW-DF2": 3.0, "RPBE": 2.36}, {"member": "monolayer 1H-MoS₂", "r²SCAN+rVV10": 3.3, "HSE06+rVV10": 3.1, "rev-vdW-DF2": 2.88}, {"member": "monolayer 1H-MoTe₂", "r²SCAN+rVV10": 3.74, "HSE06+rVV10": 3.54, "rev-vdW-DF2": 3.31, "RPBE": 2.68}, {"member": "monolayer 1H-NbS₂", "rev-vdW-DF2": 2.98, "r²SCAN+rVV10": 3.28, "RPBE": 2.37}, {"member": "monolayer 1H-TaS₂", "rev-vdW-DF2": 3.07, "r²SCAN+rVV10": 3.28, "RPBE": 2.5}, {"member": "monolayer 1H-WSe₂", "note": "The path crosses the sheet about 3.6 Å from the defect's middle, and so beside the opening.", "r²SCAN+rVV10": 3.26, "HSE06+rVV10": 2.98, "rev-vdW-DF2": 2.82, "RPBE": 2.17}, {"member": "monolayer 1H-WS₂", "r²SCAN+rVV10": 3.11, "HSE06+rVV10": 2.84, "rev-vdW-DF2": 2.68, "RPBE": 2.03}, {"member": "monolayer 1T-HfSe₂", "r²SCAN+rVV10": 3.71, "HSE06+rVV10": 3.32, "rev-vdW-DF2": 3.31, "RPBE": 2.75}, {"member": "monolayer 1T-HfS₂", "r²SCAN+rVV10": 3.69, "HSE06+rVV10": 3.35, "rev-vdW-DF2": 3.3, "RPBE": 2.73}, {"member": "monolayer 1T-PtSe₂", "r²SCAN+rVV10": 3.77, "HSE06+rVV10": 3.33, "rev-vdW-DF2": 3.22, "RPBE": 2.52}, {"member": "monolayer 1T-SnS₂", "r²SCAN+rVV10": 4.07, "HSE06+rVV10": 3.4, "rev-vdW-DF2": 3.63, "RPBE": 2.99}, {"member": "monolayer 1T-TiS₂", "r²SCAN+rVV10": 3.44, "HSE06+rVV10": 2.87, "rev-vdW-DF2": 2.89, "RPBE": 2.35}, {"member": "monolayer 1T-ZrS₂", "r²SCAN+rVV10": 3.31, "HSE06+rVV10": 2.97, "rev-vdW-DF2": 2.97, "RPBE": 2.35}, {"member": "monolayer GaS", "r²SCAN+rVV10": 3.12, "HSE06+rVV10": 2.51, "rev-vdW-DF2": 2.41, "RPBE": 1.75}, {"member": "monolayer GaSe", "r²SCAN+rVV10": 3.41, "HSE06+rVV10": 2.8, "rev-vdW-DF2": 2.7, "RPBE": 2.06}, {"member": "monolayer InSe", "r²SCAN+rVV10": 3.11, "HSE06+rVV10": 2.64, "rev-vdW-DF2": 2.53, "RPBE": 1.91}]}]}